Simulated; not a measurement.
{"formula": "SrSeO4", "space_group": "Cmcm", "property": "lattice thermal conductivity", "of": {"temperature_K": 600}, "method": {"name": "the phonons' Boltzmann equation with three-phonon, four-phonon and isotope scattering, and wave-like tunnelling between branches, on forces from r²SCAN", "program": "The DFT code, phono3py 4.13 and FourPhonon 1.3, with our own scripts for the force constants", "known_error": "In our tests near 300 K, some in PBEsol, crystals that were too anharmonic for this method or had imaginary modes came out at 0.3 to 4 times the measured value."}, "notes": ["The crystal is taken as perfectly ordered, and any mixing of its elements on one kind of site, as in a solid solution, would usually lower the conductivity, and greatly if their masses differ widely.", "An element's sites are numbered in the order in which the structure lists them.", "Wavevectors q are in the reciprocal axes of the conventional cell.", "The remaining notes are on the crystal's structure and ground state.", "The gap in r²SCAN is typically 20 to 30% too narrow, by our tests."], "caution": "Some of these results are doubtful; see the notes after them.", "values": {"conductivity_W_per_m_K": null}, "structure": {"cell": {"a": 7.491, "b": 6.701, "c": 7.564}, "sites": [["Sr", "4c", 0, 0.1477, 0.25], ["Se", "4c", 0, 0.6509, 0.25], ["O", "8f", 0, 0.1992, 0.5779], ["O", "8g", 0.1758, 0.5035, 0.25]], "relaxed_in": "r²SCAN", "starting_structure": "a calculated one from the Alexandria database"}, "ground_state": {"method": "r²SCAN", "program": "dft", "energy_above_hull_meV_per_atom": 15, "magnetic_order": "none"}, "notes_on_the_results": {"notes": ["The conductivity isn't settled, since the calculation gives its phonons a mean width of 9.9% of their frequencies, which is too wide for the method, whose limit is 8%. That width may be the method's error, since the crystal has stiff bonds, with phonons up to 943 cm⁻¹, and where such bonds swing, as in a molecular ion, this method can overstate four-phonon scattering. Without four-phonon scattering, whose calculated rates are unsure once they are so high, the mean width would be 3.3%. The fitted force constants give no imaginary phonon.", "The solution itself came to 1.84 W/(m K), as a mean over directions. That and the figures below may be far off, and count as no values. In our tests, crystals that were too anharmonic mostly came out at 0.4 to 0.9 times their measured conductivities, but CuI at 4 times. The force constants were fitted to the forces in 118 randomly displaced supercells, with Born charges found by perturbation theory with r²SCAN.", "By direction, the solution came to 1.85 W/(m K) along a, 2.08 along b and 1.59 along c.", "The heat capacity is 2.38 MJ/(m³ K). In displacements as large as classical thermal motion's, the cubic forces are 22% of the harmonic ones. The strongest bonds set that figure, which says little of a loosely held atom. Over all the modes, most of which carry little heat, the phonons' widths are on average 9.9% of their frequencies, and would be 3.3% without four-phonon scattering. Four-phonon collisions make 26% of the scattering of those that carry the heat.", "Half of the heat is carried by phonons below 48 cm⁻¹, and nine tenths below 132, in a spectrum that reaches 943 and whose widest gap runs from 498 to 851. Half is carried by free paths of over 9.8 nm, in modes that hold 1.3% of the heat capacity. Half is carried by phonons that are faster than 3.0 km/s, and half by those that live longer than 3.2 ps. These medians follow whichever modes still carry the heat, so more scattering can raise them.", "By frequency, in steps of 20 cm⁻¹ from zero, the shares of the heat are 10, 22, 32, 15, 6, 3, 3, 2, 1 and 0%, with 5% above 200. By branch, counted from the lowest at each wavevector, the first 6 carry 28, 26, 17, 11, 2 and 1%, and the other 30 together 14%.", "These are the 8 modes with the largest shares of the heat on this mesh of 686 wavevectors, each with its number of equivalent wavevectors, its frequency, speed and lifetime, and their joint share: branch 3 at q = (1/7, 1/7, 1/7), ×8, 49 cm⁻¹, 4.2 km/s, 5.4 ps, 2.3%; branch 4 at q = (0, 1/7, 1/7), ×4, 45 cm⁻¹, 4.6 km/s, 6.1 ps, 1.8%; branch 3 at q = (1/7, 0, 1/7), ×4, 36 cm⁻¹, 3.9 km/s, 8.7 ps, 1.7%; branch 2 at q = (0, 0, 1/7), ×2, 15 cm⁻¹, 2.3 km/s, 42 ps, 1.6%; branch 3 at q = (1/7, 1/7, 0), ×4, 44 cm⁻¹, 4.7 km/s, 5.2 ps, 1.6%; branch 3 at q = (1/7, 0, 0), ×2, 33 cm⁻¹, 5.0 km/s, 8.4 ps, 1.5%; branch 1 at q = (1/7, 1/7, 2/7), ×8, 36 cm⁻¹, 3.6 km/s, 6.0 ps, 1.5%; branch 2 at q = (0, 1/7, 0), ×2, 17 cm⁻¹, 2.4 km/s, 32 ps, 1.5%. The modes nearest Γ also stand for the longer waves that the mesh misses, so their shares, and those of the lowest frequencies, depend on the mesh. The four-phonon rates are sampled at random, so the lifetime and share of a mode that is scattered mostly that way can be far off.", "It would be 56% higher without four-phonon scattering, the same with one isotope of each element, and 1% higher by relaxation times. The rise without four-phonon scattering is more than those collisions' share suggests, partly since it rests on modes with little other scattering, which are sampled coarsely. Tunnelling between modes gives 19% of it, or 0.36 W/(m K), which is left out of the shares of the heat above. Our own correction for the longest sound waves, which phono3py's mesh samples poorly, gives 9% of the conductivity. In grains of 100 nm, whose walls scatter every phonon, it is 1.63 W/(m K), or 89% as much. That includes 0.36 W/(m K) of tunnelling, which was calculated again with the walls' scattering added to the modes' widths. Of the heat in those grains, tunnelling aside, half is carried below 51 cm⁻¹ and nine tenths below 140, and the lowest three branches carry 68%. With tunnelling, the conductivity within such a grain is 1.64 W/(m K) along a, 1.85 along b and 1.39 along c. Tunnelling isn't calculated again for the mean values without four-phonon scattering and with one isotope of each element, but is held at 0.36 W/(m K).", "By the fitted force constants, the lowest optical mode at Γ is 35 cm⁻¹, moving the atoms mostly along a, with 39% of its kinetic energy on Sr, 35% on Se and 26% on O (13% on O1 and 13% on O2); and the lowest mode of the waves that double the cell, at q = (0, 0, 1/2), is 24 cm⁻¹, moving the atoms mostly along a, with 39% of its kinetic energy on Sr, 34% on Se and 27% on O (14% on O2 and 13% on O1). Under 40 cm⁻¹ the fit can be off by tens of cm⁻¹, and can hide a weak instability. A mode can be low because its atoms are heavy, so these shares needn't show which atom is held most loosely.", "At 600 K its phonons are strongly damped. Heat then also shifts their frequencies, which is left out, and can change the value by a third or more. The widths and the four-phonon share may be too high, and the conductivity too low, since the crystal has stiff bonds, with phonons up to 943 cm⁻¹, and where such bonds swing, as in a molecular ion, this method can overstate four-phonon scattering.", "A separate calculation of its harmonic spectrum, by frozen waves, found no imaginary mode at its own wavevectors.", "The remaining notes are on the crystal's structure and ground state.", "The crystal lies 15 meV per atom above another structure of this formula, a measured one (COD 9014342) in space group P2_1/c."]}, "run_times": {"this_property": ["Drawing of randomly displaced supercells: 2 s on 4 vCPUs (Intel Xeon).", "r²SCAN single point, 74 runs: from 11 s (36 atoms, 2×2×2 k-mesh) to 46 s (60 atoms, 4 k-points) on 4 vCPUs (Intel Xeon), summing to 31 min.", "r²SCAN single point, 48 runs: from 4 s (48 atoms, 2×2×2 k-mesh) to 17 s (60 atoms, 2×2×2 k-mesh) on 16 vCPUs, summing to 7.3 min.", "r²SCAN DFPT permittivity and Born charges with their ground state (12 atoms, 63 k-points, further k-points of its own for the field's response): 12 s on 16 vCPUs (Intel Xeon).", "phono3py and FourPhonon, phonon Boltzmann transport with three-phonon scattering and randomly sampled four-phonon processes, after a fit of force constants to given forces (12 atoms, 686 three-phonon q-points): 3.0 min on 16 vCPUs (AMD EPYC).", "Together these used 4.8 vCPU-hours."]}}